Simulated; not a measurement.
{"defect": "a vacancy of N", "passivant": "F", "place": "1.4 Å into the GaN from interface 1, the Ga face, (0001), of GaN under Si₃N₄", "stack": "Si₃N₄ on the polar faces of GaN", "series": ["the passivants of one N vacancy (at N133, a vacancy of N) in a stack of Si₃N₄ on the polar faces of GaN, by the passivant", "F at the N vacancy of GaN in a stack of Si₃N₄ on the polar faces of GaN, by its depth at interface 1, the Ga face, (0001), of GaN under Si₃N₄", "F, at the vacancy that N133 leaves in a stack of Si₃N₄ on the polar faces of Al₀.₂₅Ga₀.₇₅N, and in stacks of the same bonding, by the channel's share of Al"], "model": "The clean cell has 292 atoms and is 11.5 × 11.5 Å in the plane. It repeats 12 Å of GaN and 11 Å of amorphous Si₃N₄, with no vacuum. In the plane the GaN has r²SCAN's lattice constant (a = 3.184 Å). The film is one small network of about 3.0 g/cm³, which stands in for the glass. 10% of its atoms are H, which its band edges and permittivity leave out. Interface 1 has 13 Ga–N bonds to the film. Interface 2 has seven N–Si bonds to the film, with three threefold N atoms left unbonded to it. Both faces' bonding was chosen by counting electrons, to fill every bond and to offset the crystal's polarisation. In r²SCAN the highest filled level, which lies mostly on N in the film, is 0.4 eV over the channel's valence edge. The cell has one twofold N atom, five fourfold N atoms and one fivefold Si atom. The cell is one of 48 networks that were annealed by switching bonds under a model of springs, with 21 H atoms on chosen sorts of site. The learned potential PET-MAD relaxed the lowest, and r²SCAN chose among eight for a low energy, a clean gap, a small field in the channel and a usual density. The cell was aged until 47 anneals and pushes with PET-MAD proposed nothing that r²SCAN put 0.01 eV lower. r²SCAN then relaxed its atoms and its period. A real interface has many local structures, and this is only one.", "method": "Plane-wave PAW DFT in our DFT code, with waves that fade out about a cutoff of 510 eV and end at 561, the one k-point (¼, ¼, ¼) and 0.01 eV of Gaussian smearing. The meta-GGA r²SCAN and the screened hybrid HSE06 each relaxed all the atoms, at a fixed lattice. The learned potential PET-MAD, which knows no charge, relaxed 86 starts of the bare defect and 52 with the passivant, and proposed their forms. Rough neutral single points, and then the relaxed states' orbitals, suggested which charges could be stable with the Fermi level between about 0.0 and 4.8 eV on HSE06's scale below. No charge past ±4 was tried, nor past ±2 in a cell that differs from the clean one only by an O atom or an added H. r²SCAN relaxed the likeliest forms, and any that were built by rule, with the charge +3, +2, +1, 0, −1, −2, −3 or −4 when bare and +2, +1 or 0 with the passivant. In each charge that the bare defect or the passivated one held, it also relaxed any new form among the lowest two that another learned potential found from those forms and 32 or more distortions. For the bare and the passivated defect that search had two rounds, whose starts and forms are counted together, repeats included. The second had more and other distortions, and handed up to twice as many forms to r²SCAN. HSE06 relaxed the lowest of them, and further starts. Each charge's lowest state was then solved again with a free spin and a search for lower electronic states. A charge counts only if it stays at the defect, and its periodic images are removed by this study's own solution of Komsa and Pasquarello's model for layered dielectrics. The single points are only of the charges that HSE06 holds. So small a cell can't show a shallow level. A layer's band edges are calculated apart, in the same functional on a k-mesh, and lined up by the potential at its inner atoms. They are the bulk material's, and lack a thin layer's confinement, though a monolayer's are those of the lone sheet. A crystal's have r²SCAN's shift from spin–orbit coupling, which nothing else has, and a glass's lie in the tails of its bands. No energy has vibrations or temperature.", "known_errors": "Against 10 measured activation energies of H₂'s reaction with dangling bonds and of the H's loss, with zero-point terms, HSE06 was 0.35 eV off on average (16% of their size). That missed our marks, but beat predicting no change between like cases. The others' mean misses were: HISS 0.36 eV (17%), r²SCAN 0.39 eV (18%). At the Si and Ge of a channel, its barriers counted from H₂ in the gas were on average 0.33 eV too low (21%), and its energies to free an H atom 0.48 eV too high (18%). Some of the measured barriers count from H₂ dissolved in the oxide, which could move that first error by 0.1 eV (6%) either way. Those are all in Si, SiGe, SiC or SiO₂, and no other material's, passivant's or step's energy was checked. r²SCAN's anharmonic X–H stretches were on average 2.6% from 12 measured ones, some of them on free surfaces. That failed our check, as it did no better between like cases than predicting no change. Against 10 measured levels of dangling bonds at Si and SiC under SiO₂, HSE06 was 0.58 eV off on average (28% of the gap). That failed our check, as it did no better between like cases than predicting no change. On Si its +1/0 levels were on average 0.31 eV too low (28%), and its 0/−1 levels 0.13 eV too high (12%). On SiC those of a C adatom over a second-layer C, which may not be the measured centre, were 2.01 eV too high (62%). On the hollow site, which was tried afterwards, its +1/0 level was 0.43 eV too low (13%), and its 0/−1 level 0.92 eV too high (28%). Against 46 measured levels of main-group defects in bulk crystals, placed in the middle of such stacks' channels, HSE06 gave a value for 43, and was 0.13 eV off on average (7% of the gap). That missed our marks, but beat predicting no change between like cases. Against 24 measured levels of transition metals placed likewise, HSE06 was 0.18 eV off on average (13% of the gap). That passed our check. Against 9 measured levels in insulators, which are less surely assigned, HSE06 gave a value for 7, and was 0.54 eV off on average (8% of the insulator's calculated gap), mostly too low. That missed our marks, but beat predicting no change between like cases. Against 36 measured valence offsets at insulators, HSE06 was 0.73 eV off on average (36% of their size), mostly too low. That missed our marks, but beat predicting no change between like cases. HSE06's isotropic hyperfine couplings were a median of 22% from 9 measured ones. That missed our marks, but beat predicting no change between like cases. This stack's HSE06 barrier for holes from amorphous Si₃N₄ into GaN, at its (0001) face, is 0.10 eV (23%) over the median of 4 laboratories' measurements, which span 1.6 eV. This stack's HSE06 barrier for holes from GaN into amorphous Si₃N₄, at its (000-1) face, is 0.51 eV (11% of the latter layer's calculated gap) under the median of 2 laboratories' measurements. At the nitride's K centre (a dangling bond on Si with three N behind it), HSE06 had the neutral's spin on that Si, as measured, at 6 of 6 sites, and the measured negative U at 2 of 6 sites (with no value at 1). The mean of its two levels was 1.22 eV too low (27% of the gap). This is no independent check. A 4×4 k-mesh moved r²SCAN's formation energies of seven defects by up to 0.03 eV (about 1%) in a stack on Si that is 12 Å wide, and a Si vacancy's by 0.18 eV (about 5%) in one of 11 Å. The search for forms had one round unless the method says two, and it can miss a lower one, above all in a glass. After one round, a harder search put some charge over 0.1 eV lower in r²SCAN in 18 of 70 random defects, by 0.55 eV on average (19% of those formation energies) and up to 1.3. After two, a third round did so in 8 of 50 others, by 0.47 eV on average (23% of those formation energies) and up to 1.0. A state with fewer than two unpaired electrons had our DFT code's light search for lower electronic states, and its standard one lowered none of 180 such states. In 139 defects, VASP's r²SCAN levels on the same structures differed by 0.02 eV on average (0.8% of the first layer's HSE06 gap). In 73 cases drawn at random, a wider search from another seed found a passivated form over 0.1 eV lower in r²SCAN for 21, by up to 3.44 eV (74% of its binding energy). In 69 cases, VASP's r²SCAN binding energy on the same structures differed by 0.03 eV on average (0.5%).", "notes": ["The lone interstitial: In HSE06's charge +1 it brings the new bonds N5–Ga50, Ga50–F293 and N65–F293. In HSE06's charge −1 it brings the new bonds Ga50–F293, Ga51–F293 and Ga56–F293.", "In HSE06 the valence band of amorphous Si₃N₄ reaches into the gap of GaN, to 0.54 eV, so a level or a Fermi level under that lies in that band."], "conventions": "Edges, levels and orbitals count from each functional's own valence edge of GaN, where that layer comes nearest to the bare defect, though a lone interstitial inside that layer counts from the edge at its own place. A built-in field makes that edge vary with depth, which moves any energy that changes the charge. A binding energy is what it takes to remove the passivant, and a reaction energy is negative where passivation gives energy off. An energy at an edge or at mid-gap has the Fermi level there in GaN, and each defect in its lowest held charge. Atoms keep their numbers in the clean stack, added ones follow those, and z runs across the layers. Each near atom is at its periodic image nearest the defect, so a bond may cross the cell's edge. An IAO charge is an atom's charge in our DFT code's intrinsic atomic orbitals.", "band_edges_eV": {"HSE06": {"GaN": {"valence": 0.0, "conduction": 3.21}, "amorphous Si₃N₄": {"valence": 0.54, "conduction": 4.98}}, "HISS": {"GaN": {"valence": 0.0, "conduction": 4.06}, "amorphous Si₃N₄": {"valence": 0.44, "conduction": 5.71}}, "TASK": {"GaN": {"valence": 0.0, "conduction": 3.11}, "amorphous Si₃N₄": {"valence": 0.62, "conduction": 5.13}}, "r²SCAN": {"GaN": {"valence": 0.0, "conduction": 2.36}, "amorphous Si₃N₄": {"valence": 0.6, "conduction": 4.15}}, "G₀W₀ from HSE06, in the bulk crystal, on HSE06's scale, with no like correction to the defect's levels": {"known_error": "G₀W₀'s edges aren't shown to be better than the hybrids'. It has no vertex terms or vibrations, its gap of Si is 1.41 eV, or 26% over the 1.12 measured at room temperature, and a start from r²SCAN made seven crystals' gaps 6 to 15% narrower.", "GaN": {"valence": -0.8, "conduction": 3.11}}}, "binding_energy_eV": {"against a free F atom": {"with both in charge +2": {"HSE06": 6.18, "HISS": 6.48, "r²SCAN": 6.41}, "with both in charge +1": {"HSE06": 3.6, "HISS": 3.83, "r²SCAN": 3.94}, "with both in charge 0": {"HSE06": 4.31, "HISS": 4.61, "r²SCAN": 4.56}, "at the valence edge": {"HSE06": 5.65, "HISS": 5.53, "r²SCAN": 6.27}, "at mid-gap": {"HSE06": 4.93, "HISS": 5.23, "r²SCAN": 5.09}, "at the conduction edge": {"HSE06": 4.3, "HISS": 4.28, "r²SCAN": 4.56}}, "against interstitial F, as found at one place 4.9 Å into the GaN": {"at the valence edge, where HSE06 gives that the charge +1": {"HSE06": 4.77, "r²SCAN": 5.76}, "at mid-gap, where HSE06 gives that the charge −1": {"HSE06": 4.67, "r²SCAN": 4.31}, "at the conduction edge, where HSE06 gives that the charge −1": {"HSE06": 2.43, "r²SCAN": 2.6}}}, "reaction_energy_at_mid-gap_eV": {"exchanging atoms with F₂ molecules": {"HSE06": -4.15, "HISS": -4.58, "r²SCAN": -4.23}, "from HF, giving off 1/2 H₂": {"HSE06": -1.25, "HISS": -1.54, "r²SCAN": -1.42}}, "effect on the gap of GaN": {"bare, it has a deep level in the gap; with the passivant, it has a deep level in the gap": ["HSE06", "HISS", "TASK", "r²SCAN"]}, "lowest_held_charges_as_the_Fermi_level_rises_through_that_gap": {"bare": {"HSE06": ["+3", "+1", "0", "−1"], "HISS": ["+3", "+1", "0", "−1"], "TASK": ["+1", "0", "−1"], "r²SCAN": ["+1", "0"]}, "passivated": {"HSE06": ["+2", "0"], "HISS": ["+2", "0"], "TASK": ["+2", "0"], "r²SCAN": ["+2", "0"]}}, "charge_transition_levels_eV": {"bare": {"+3/+2, which are never the lowest together in HSE06": {"HSE06": 0.53, "HISS": 0.94, "TASK": 0.04, "r²SCAN": -0.06}, "+3/+1": {"HSE06": 0.44, "HISS": 0.86, "TASK": -0.08, "r²SCAN": -0.1}, "+2/+1, which are never the lowest together in HSE06": {"HSE06": 0.36, "HISS": 0.78, "TASK": -0.2, "r²SCAN": -0.14}, "+1/0": {"HSE06": 3.02, "HISS": 3.54, "TASK": 2.6, "r²SCAN": 2.36}, "0/−1": {"HSE06": 3.2, "HISS": 3.72, "TASK": 2.79, "r²SCAN": 2.62}}, "passivated": {"+2/+1, which are never the lowest together in HSE06": {"HSE06": 2.93, "HISS": 3.43, "TASK": 2.72, "r²SCAN": 2.33}, "+2/0": {"HSE06": 2.62, "HISS": 3.1, "TASK": 2.34, "r²SCAN": 2.04}, "+1/0, which are never the lowest together in HSE06": {"HSE06": 2.31, "HISS": 2.77, "TASK": 1.96, "r²SCAN": 1.74}}}, "agreement_of_the_functionals": {"spread_of_the_binding_energy_at_mid-gap": "0.30 eV, or 6% of HSE06's binding energy", "all_give_the_reaction_with_the_elements_one_sign": true}, "bare_at_mid-gap_in_HSE06": [{"charge": "+1", "net_spin_moment_mu_B": 0, "atoms": [{"atom": "Ga118", "bonds_angstrom": {"N102": 1.932, "N101": 1.938, "N104": 1.939}, "bond_angles_degrees": [109.3, 109.6, 111.1], "iao_charge": 0.65, "iao_charge_in_the_clean_stack": 0.85}, {"atom": "Ga147", "bonds_angstrom": {"N238": 1.904, "N131": 1.925, "N134": 1.932}, "bond_angles_degrees": [104.8, 112.1, 114.0], "iao_charge": 0.66, "iao_charge_in_the_clean_stack": 0.84}, {"atom": "Ga146", "bonds_angstrom": {"N243": 1.911, "N128": 1.919, "N130": 1.941}, "bond_angles_degrees": [107.3, 107.9, 117.5], "iao_charge": 0.71, "iao_charge_in_the_clean_stack": 0.86}, {"atom": "Ga149", "bonds_angstrom": {"N253": 1.868, "N135": 1.902, "N123": 1.912}, "bond_angles_degrees": [108.9, 113.0, 116.9], "iao_charge": 0.76, "iao_charge_in_the_clean_stack": 0.84}], "distances_across_the_defect_angstrom": {"Ga118–Ga147": 3.03, "Ga147–Ga146": 3.06, "Ga118–Ga146": 3.09, "Ga118–Ga149": 3.25, "Ga147–Ga149": 3.25, "Ga146–Ga149": 3.33}, "largest_move_of_a_host_atom_angstrom": {"within 5 Å": 0.14, "beyond": 0.04}, "localised_orbitals": [{"eV": -0.24, "spin": "both", "filling": 1.0, "share_on_the_near_atoms": 0.43, "largest_shares": {"Ga118": 0.07, "Ga147": 0.06, "Ga146": 0.06, "N238": 0.04}}, {"eV": 3.4, "spin": "both", "filling": 0.0, "share_on_the_near_atoms": 0.63, "largest_shares": {"Ga149": 0.17, "Ga146": 0.12, "N135": 0.06, "Ga147": 0.05}}, {"eV": 4.0, "spin": "both", "filling": 0.0, "share_on_the_near_atoms": 0.73, "largest_shares": {"Ga147": 0.21, "Ga146": 0.1, "Ga149": 0.09, "Ga118": 0.07}}, {"eV": 4.21, "spin": "both", "filling": 0.0, "share_on_the_near_atoms": 0.61, "largest_shares": {"Ga118": 0.2, "Ga146": 0.09, "Ga147": 0.06, "N104": 0.04}}], "included_correction_for_periodic_images_eV": 0.11}], "passivated_in_HSE06": [{"charge": "+2", "net_spin_moment_mu_B": 0, "atoms": [{"atom": "F293", "bonds_angstrom": {"Ga118": 2.162, "Ga147": 2.165, "Ga146": 2.185}, "bond_angles_degrees": [106.5, 111.1, 111.8], "iao_charge": -0.44}], "new_bonds_angstrom": {"Ga118–F293": 2.16, "Ga146–F293": 2.19, "Ga147–F293": 2.16}, "largest_move_of_a_host_atom_angstrom": {"within 5 Å": 0.32, "beyond": 0.07}, "included_correction_for_periodic_images_eV": 0.44, "near_atoms_angstrom": {"F293": [-0.37, -0.98, -0.29], "Ga149": [1.71, -0.36, 0.54], "Ga147": [-1.84, 0.4, 0.49], "N135": [1.89, 1.43, 0.02], "N134": [-1.22, 2.05, -0.14], "Ga118": [-0.34, -0.99, -2.45], "N253": [1.34, -0.55, 2.34], "Ga150": [0.46, 2.68, 0.61], "N238": [-1.68, -0.12, 2.26], "Si198": [-0.26, -0.94, 2.86], "Ga120": [1.88, 1.36, -2.03], "N104": [1.43, -0.44, -2.72], "Ga146": [-0.88, -2.95, 0.51], "Ga119": [-1.22, 2.07, -2.13], "N102": [-1.68, 0.29, -2.76], "N123": [2.75, -1.71, -0.24], "N243": [-0.55, -2.58, 2.31]}}, {"charge": "+1", "net_spin_moment_mu_B": 1, "atoms": [{"atom": "F293", "bonds_angstrom": {"Ga146": 1.978, "Ga118": 2.02, "Ga147": 2.08}, "bond_angles_degrees": [115.7, 117.3, 126.3], "iao_charge": -0.42}, {"atom": "Ga149", "bonds_angstrom": {"N253": 1.897, "N135": 1.93, "N123": 1.966}, "bond_angles_degrees": [109.2, 109.9, 114.5], "iao_charge": 0.6, "iao_charge_in_the_clean_stack": 0.84}], "new_bonds_angstrom": {"Ga118–F293": 2.02, "Ga146–F293": 1.98, "Ga147–F293": 2.08}, "largest_move_of_a_host_atom_angstrom": {"within 5 Å": 0.27, "beyond": 0.07}, "hirshfeld_spins": {"Ga149": 0.34, "F293": 0.08, "N135": 0.08, "Ga147": 0.07}, "hyperfine_couplings_MHz": [{"atom": "Ga149", "isotope": "Ga-69", "isotropic": 1674.4, "principal_values": [1578.7, 1581.7, 1862.8]}, {"atom": "F293", "isotope": "F-19", "isotropic": 1246.3, "principal_values": [1155.0, 1159.5, 1424.3]}, {"atom": "Ga147", "isotope": "Ga-69", "isotropic": 60.7, "principal_values": [47.5, 48.4, 86.1]}, {"atom": "N135", "isotope": "N-14", "isotropic": 36.8, "principal_values": [32.8, 33.0, 44.6]}], "localised_orbitals": [{"eV": 1.92, "spin": "up", "filling": 1.0, "share_on_the_near_atoms": 0.63, "largest_shares": {"Ga149": 0.32, "F293": 0.12, "N135": 0.09, "N253": 0.07}}], "included_correction_for_periodic_images_eV": 0.12}, {"charge": "0", "net_spin_moment_mu_B": 0, "atoms": [{"atom": "F293", "bonds_angstrom": {"Ga149": 1.893, "Ga147": 1.927}, "bond_angles_degrees": [146.2], "iao_charge": -0.46}], "new_bonds_angstrom": {"Ga118–Ga146": 2.62, "Ga147–F293": 1.93, "Ga149–F293": 1.89}, "largest_move_of_a_host_atom_angstrom": {"within 5 Å": 0.43, "beyond": 0.09}, "localised_orbitals": [{"eV": 1.33, "spin": "both", "filling": 1.0, "share_on_the_near_atoms": 0.63, "largest_shares": {"Ga146": 0.24, "Ga118": 0.19, "N101": 0.09, "F293": 0.08}}], "included_correction_for_periodic_images_eV": 0.0}], "higher_forms_with_the_passivant": {"charge +1": {"r²SCAN": [{"eV_higher": 0.21, "net_spin_moment_mu_B": 1, "new_bonds_angstrom": {"Ga118–F293": 2.03, "Ga146–F293": 2.03, "Ga149–F293": 2.08}}]}, "charge 0": {"r²SCAN": [{"eV_higher": 0.23, "net_spin_moment_mu_B": 0, "new_bonds_angstrom": {"Ga118–F293": 1.94, "Ga146–F293": 1.92, "Ga147–Ga149": 2.73, "Ga147–F293": 2.17}}, {"eV_higher": 0.31, "net_spin_moment_mu_B": 0, "new_bonds_angstrom": {"Ga118–Ga149": 2.79, "Ga118–F293": 2.11, "Ga146–F293": 1.9, "Ga147–F293": 1.98}}, {"eV_higher": 0.41, "net_spin_moment_mu_B": 0, "new_bonds_angstrom": {"Ga118–Ga147": 2.65, "Ga146–F293": 1.95, "Ga149–F293": 1.92}}]}}, "run_times": ["r²SCAN relaxation in our DFT code, 51 runs (291 to 293 atoms): 60 to 1,066 s each on 16 vCPUs (AMD EPYC, AMD EPYC 9755, Intel Xeon).", "search of the defect's forms with the learned potential PET-MAD, 6 runs (291 to 293 atoms): 260 to 465 s each on 16 vCPUs (AMD EPYC, Intel Xeon).", "r²SCAN single point with a search for lower states in our DFT code, 6 runs (291 to 292 atoms): 124 to 235 s each on 16 vCPUs (AMD EPYC).", "r²SCAN rough single points on the proposed forms in our DFT code, 17 runs (291 to 293 atoms): 49 to 373 s each on 16 vCPUs (AMD EPYC, Intel Xeon).", "relaxations with a learned potential, and not DFT, 22 runs (291 to 293 atoms): 4 to 17 s each on one shared H100.", "HSE06 relaxation in our DFT code, 6 runs (291 to 292 atoms): 368 to 750 s each on 16 vCPUs (AMD EPYC, Intel Xeon).", "HSE06 single point with a search for lower states in our DFT code, 4 runs (292 to 293 atoms): 599 to 1,393 s each on 32 vCPUs (AMD EPYC, Intel Xeon).", "HSE06 relaxation in our DFT code, 3 runs (291 to 292 atoms): 644 to 842 s each on 32 vCPUs (AMD EPYC 9755, Intel Xeon).", "HSE06 relaxation in our DFT code (291 atoms): 27 s on one H200.", "HSE06 single point with a search for lower states in our DFT code, 5 runs (291 atoms): 36 to 47 s each on one H200.", "HISS single point with a search for lower states in our DFT code, 5 runs (291 atoms): 49 to 59 s each on one H200.", "HISS single point with a search for lower states in our DFT code (292 atoms): 620 s on 32 vCPUs (AMD EPYC).", "TASK single point with a search for lower states in our DFT code, 6 runs (291 to 292 atoms): 135 to 681 s each on 16 vCPUs (AMD EPYC, Intel Xeon).", "r²SCAN relaxation in our DFT code, 15 runs (292 to 293 atoms): 12 to 28 s each on one H100.", "r²SCAN single point with a search for lower states in our DFT code, 6 runs (292 to 293 atoms): 13 to 25 s each on one H100.", "HSE06 single point with a search for lower states in our DFT code, 3 runs (292 atoms): 38 to 59 s each on one H100.", "HISS single point with a search for lower states in our DFT code, 3 runs (292 atoms): 52 to 68 s each on one H100.", "TASK single point with a search for lower states in our DFT code, 3 runs (292 atoms): 14 to 18 s each on one H100.", "HSE06 relaxation in our DFT code, 3 runs (293 atoms): 21 to 28 s each on one H100."]}